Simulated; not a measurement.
{"formula": "ScPd2Al", "space_group": "Fm-3m", "property": "optical response and colour of a metal", "method": {"name": "r²SCAN", "program": "dft", "known_error": "In our tests on 21 metals, its reflectance near 633 nm missed the measured one by 4 percentage points in the median, but by 19 to 28 in copper, TiN and AuAl₂, and in an earlier test by 38 in VN."}, "notes": ["The spectrum is that of independent particles, without local fields or spin–orbit coupling. The free electrons' damping isn't calculated, but taken as 0.1 eV. The transitions between bands are smeared by 0.1 eV, and their lifetimes, which would smooth peaks and dips, are left out.", "A reflectance is a flat surface's at normal incidence, and the colour is that of its mirror reflection in daylight. They and ε are means over polarisations. The film is free-standing and has that mean ε, and the sunlight is AM1.5G. The sphere is far smaller than the wavelength, and a value for a range is a mean over photon energy. The dip is the lowest clear local minimum from 390 to 750 nm, and its place is only rough.", "The lowest plasmon is taken as the first energy at which ε₁ rises through zero with an ε₂ under 2, or under 5 if that zero is sharp. The strongest peak of energy loss can lie far higher. Over 8 eV ε₁ often grazes zero, so the plasmon can be many eV wide, and another zero could have counted. Its energy hasn't been tested against measurement."], "caution": "The crystal's structure or ground state is in some doubt; see the notes after the results.", "values": {"unscreened_plasma_energy_of_free_electrons_eV": 5.94, "lowest_plasmon_eV": 12.77, "interband_onset_eV": null, "reflectance_percent": {"450 nm": 33, "550 nm": 31, "633 nm": 61, "650 nm": 65}, "permittivity_at_633_nm": {"ε1": -5.6, "ε2": 5.6}, "dip_in_reflectance": {"wavelength_nm": 550, "reflectance_percent": 31}, "interband_ε2": {"0.5 eV": 32, "0.75 eV": 22, "1 eV": 25, "1.25 eV": 33, "1.5 eV": 11, "2 eV": 5.0, "3 eV": 7.0, "5 eV": 7.9}, "plasmonic_quality_−ε1/ε2_at_633_nm": 1.0, "colour_CIELAB": {"L*": 69, "a*": 18, "b*": 8, "C*": 20}, "sunlight_absorbed_by_an_opaque_piece_percent": 38, "daylight_through_a_10_nm_film_percent": 55, "absorption_of_a_small_sphere_in_water_um2_per_um3": {"400 to 700 nm": 28, "700 to 1350 nm": 4.5}, "mean_interband_ε2_from_800_to_2500_nm": 24}, "structure": {"cell": {"a": 6.342}, "sites": [["Sc", "4a", 0, 0, 0], ["Pd", "8c", 0.25, 0.25, 0.25], ["Al", "4b", 0.5, 0.5, 0.5]], "relaxed_in": "r²SCAN", "starting_structure": "a calculated one from the Materials Project"}, "ground_state": {"method": "r²SCAN", "program": "dft", "energy_above_hull_meV_per_atom": 0, "magnetic_order": "none"}, "notes_on_the_results": {"notes": ["The mean ε₁ first rises through zero at 2.23 eV, but with an ε₂ of 5.2 that is too damped to count as a plasmon. The lowest zero that is sharp, or has little loss, is the plasmon at 12.77 eV.", "Up to 8 eV, the mean ε₂ of the transitions between bands has local peaks of 33 at 1.2 eV, 12 at 4.1 eV and 10 at 5.4 eV. It is already over 1 at 0.3 eV, the lowest energy that is looked at, so no onset is given. A clear window, in which it stays under 1 just above the plasmon, is looked for only where the plasmon lies under 5 eV.", "Between 0.5 and 5 eV, a small sphere of it in water absorbs with its most prominent peak at 2.11 eV, where its cross-section for each volume is 45 μm² per μm³ and ε is −2.8 + 4.9i. The sphere's plasmon needs ε₁ near −3.5 and a small ε₂.", "The remaining notes are on the crystal's structure and ground state.", "Learned potentials relaxed some other structures of this formula and put them higher, and DFT didn't calculate them, so one may still be lower."]}, "run_times": {"this_property": ["r²SCAN single point with independent-particle optics (4 atoms, 1,024 k-points, 35 empty bands): 50 s on 4 vCPUs (AMD EPYC)."]}}